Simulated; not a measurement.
{"conductor": "CoSi2 (fluorite)", "space_group": "Fm-3m (225)", "shape": "a free-standing (111) film with both faces ending in Si that, as cut, lies 0.77 Å above the next layer, of Co", "atoms_in_the_bare_cut's_repeat": "Co4Si8", "cover_on_the_upper_face": "H", "nominal_thickness_nm_at_r²SCAN's_lattice": 1.23, "series": ["The (111) films of CoSi2 (fluorite) with both faces ending in Si that, as cut, lies 0.77 Å above the next layer, of Co, with H on the upper face", "Covers on the 1.23 nm (111) film of CoSi2 (fluorite) with both faces ending in Si that, as cut, lies 0.77 Å above the next layer, of Co"], "about": "The ballistic conductance counts the channels that are open along the current, with the atoms at rest. It's the most that this perfect periodic structure could pass, with ideal contacts, and isn't a resistivity: a real line conducts far less once it's longer than a mean free path, and roughness can scatter its surface's states most.", "method": "Plane-wave PAW DFT in VASP, in r²SCAN, PBEsol and RPBE, at 450 eV, with the datasets H, Si and Co, about 13 Å of vacuum and no dipole correction. The structure is r²SCAN's, and in PBEsol and RPBE it's scaled evenly to that method's own bulk volume, without being relaxed again. The self-consistent run, which gives the work function, has a Gaussian smearing of 0.06 eV, and k-points that span 60 Å or more. In its fixed potential we took the bands and their slopes at 1837 k-points in r²SCAN, on a mesh that is 3 times as fine near the Fermi level. Our own script then continued each level linearly across its cell of that mesh, found the chemical potential at 300 K, and averaged the number of open channels over the electrons' energies. The bulk's values are calculated likewise, along the same direction. The nominal thickness is that of a layer that holds the conductor's atoms at the bulk's mean volume for an atom. The adsorption energy is over the bare film and half of a molecule of H2, at 0 K and with no zero-point energy, so a negative one binds. 1 fΩ m² is 10⁻¹⁵ Ω m², and one quantum is 77.5 µS.", "structure_found_by": "It's a flat cut through the crystal. It keeps r²SCAN's bulk lattice along its plane, in the shortest repeat. PBEsol relaxed all its atoms, both as cut and from a shaken start with no symmetry. The shaken one ended no lower, to within 5 meV, so r²SCAN then relaxed the other. Longer repeats and other packings weren't searched, so it needn't be the lowest form, and a real film might reconstruct or break up. One H atom in each repeat was then set on the upper face at 6 places in turn, and the whole film was shaken and relaxed in PBEsol. Those ended up to 0.36 eV apart, and r²SCAN relaxed the lowest, in any symmetry that it nearly had and that cost it no energy. Other coverages, other orders and starts beneath the face weren't tried. The cover has one atom in each repeat of the bare film, or 8.2 per nm². It's perfectly ordered, so it changes the bands but scatters nothing. Its atoms lie 3.8 Å apart, in rows that are 3.3 Å apart and run at 60° to [10-1] and 30° to [1-21]. r²SCAN's relaxation has 0.1 eV of smearing, and k-points that span 40 Å or more. With those it also tried a start with parallel moments and one with mixed signs. No moment of 0.1 μB stayed that lowers the cell by 3 meV, so the final runs start with no spin.", "tests": "Our sums gave free electrons' exact conductance within 1% in one, two and three dimensions, but they can miscount at a node or a small gap, usually upwards, unless the mesh there is very fine. Several metals' bulk conductances are within about 1% of those that a second code, our DFT code, gave by another method, and CoSi's and CuAl2's within 3%. A finer mesh moved most tested bulks' by at most about 1%. In seven films, of Cu, Ru, Mo, NiAl, MoP, CoSi and NbAs, a cutoff of 600 eV, 5 Å more vacuum, denser k-points or a finer mesh for the bands moved r²SCAN's conductance by at most 1.1%, its excess energy by 0.4% and its work function by 0.03 eV (0.7%). ", "lab_check": "The conductance hasn't been checked against measurements. The work functions missed our check, on 24 clean faces of ten elements, in films of 1.5 nm or more, against Derry, Kern and Worth's recommended values (as arXiv:1902.07811 quotes them). On average r²SCAN's were 0.28 eV (5.9%) off, PBEsol's 0.20 eV (4.2%) and RPBE's 0.41 eV (8.7%), mostly too low, where our mark was 5%. Their changes between faces were 38 to 43% off, against a mark of 35%, though about 89% had the right sign.", "results": {"r²SCAN": {"ballistic_conductance_along": {"[10-1]": {"in_quanta_of_2e2_over_h_per_nm_of_width": 11.3, "per_area_of_the_cross_section_per_fOhm_m2": 0.713, "the_bulk's_per_fOhm_m2": 0.799, "over_the_bulk's": 0.893, "over_the_bare_film's": 0.83, "quanta_with_the_chemical_potential_shifted_by_eV": {"-0.2": 11.4, "-0.1": 11.8, "+0.1": 10.5, "+0.2": 9.49}, "conductivity_over_the_bulk's_if_all_states_had_one_lifetime": 0.695}, "[1-21]": {"in_quanta_of_2e2_over_h_per_nm_of_width": 11.4, "per_area_of_the_cross_section_per_fOhm_m2": 0.72, "the_bulk's_per_fOhm_m2": 0.812, "over_the_bulk's": 0.887, "over_the_bare_film's": 0.843, "quanta_with_the_chemical_potential_shifted_by_eV": {"-0.2": 11.3, "-0.1": 11.8, "+0.1": 10.8, "+0.2": 10.0}, "conductivity_over_the_bulk's_if_all_states_had_one_lifetime": 0.692}}, "density_of_states_at_the_chemical_potential_per_eV_and_atom_of_the_conductor": 0.409, "the_bulk's_density_of_states": 0.32, "mean_of_the_two_faces'_work_functions_eV": 4.7, "adsorption_energy_eV_per_atom": -0.35}, "PBEsol": {"lengths_scaled_by": 0.9999, "ballistic_conductance_along": {"[10-1]": {"in_quanta_of_2e2_over_h_per_nm_of_width": 11.4, "per_area_of_the_cross_section_per_fOhm_m2": 0.722, "the_bulk's_per_fOhm_m2": 0.804, "over_the_bulk's": 0.898, "over_the_bare_film's": 0.839, "quanta_with_the_chemical_potential_shifted_by_eV": {"-0.2": 11.5, "-0.1": 11.9, "+0.1": 10.5, "+0.2": 9.28}, "conductivity_over_the_bulk's_if_all_states_had_one_lifetime": 0.681}, "[1-21]": {"in_quanta_of_2e2_over_h_per_nm_of_width": 11.5, "per_area_of_the_cross_section_per_fOhm_m2": 0.729, "the_bulk's_per_fOhm_m2": 0.819, "over_the_bulk's": 0.89, "over_the_bare_film's": 0.853, "quanta_with_the_chemical_potential_shifted_by_eV": {"-0.2": 11.2, "-0.1": 11.8, "+0.1": 10.8, "+0.2": 9.81}, "conductivity_over_the_bulk's_if_all_states_had_one_lifetime": 0.678}}, "density_of_states_at_the_chemical_potential_per_eV_and_atom_of_the_conductor": 0.453, "the_bulk's_density_of_states": 0.337, "mean_of_the_two_faces'_work_functions_eV": 4.67, "adsorption_energy_eV_per_atom": -0.41}, "RPBE": {"lengths_scaled_by": 1.0134, "ballistic_conductance_along": {"[10-1]": {"in_quanta_of_2e2_over_h_per_nm_of_width": 11.3, "per_area_of_the_cross_section_per_fOhm_m2": 0.705, "the_bulk's_per_fOhm_m2": 0.783, "over_the_bulk's": 0.9, "over_the_bare_film's": 0.84, "quanta_with_the_chemical_potential_shifted_by_eV": {"-0.2": 11.4, "-0.1": 11.7, "+0.1": 10.3, "+0.2": 9.03}, "conductivity_over_the_bulk's_if_all_states_had_one_lifetime": 0.686}, "[1-21]": {"in_quanta_of_2e2_over_h_per_nm_of_width": 11.4, "per_area_of_the_cross_section_per_fOhm_m2": 0.71, "the_bulk's_per_fOhm_m2": 0.798, "over_the_bulk's": 0.89, "over_the_bare_film's": 0.851, "quanta_with_the_chemical_potential_shifted_by_eV": {"-0.2": 11.1, "-0.1": 11.6, "+0.1": 10.6, "+0.2": 9.58}, "conductivity_over_the_bulk's_if_all_states_had_one_lifetime": 0.684}}, "density_of_states_at_the_chemical_potential_per_eV_and_atom_of_the_conductor": 0.468, "the_bulk's_density_of_states": 0.354, "mean_of_the_two_faces'_work_functions_eV": 4.56, "adsorption_energy_eV_per_atom": -0.13}}, "agreement_on_the_conductance_per_area": {"[10-1]": {"range_across_methods_as_percent_of_their_mean": 2, "it_is": "below the bulk's in every method"}, "[1-21]": {"range_across_methods_as_percent_of_their_mean": 3, "it_is": "below the bulk's in every method"}}, "inside_the_film": {"about": "In r²SCAN. The shares of the conductance along [10-1] weigh each state by its projections on the atoms' spheres, which favour d orbitals.", "layers": 12, "spacings_of_the_top_layers_in_the_bulk_and_here_A": [[0.767, 0.466], [0.767, 0.892], [1.534, 1.504]], "the_cover": {"atoms_per_nm2": 8.2, "height_over_the_conductor's_highest_atom_A": 0.94, "bonds_within_1.25_times_its_shortest_A": {"Co": [1.59], "Si": [1.71]}, "percent_of_the_conductance": 0.3}, "percent_of_the_conductance_by_layer_from_the_top": [["Si", 2.5], ["Co", 13.0], ["Si", 1.8], ["Si", 1.7], ["Co", 16.0], ["Si", 2.6], ["Si", 2.6], ["Co", 21.0], ["Si", 2.8], ["Si", 3.7], ["Co", 26.8], ["Si", 5.3]]}, "structure_in_r²SCAN": {"repeat_A": [[3.757, 0.0, 0.0], [1.8785, 3.2536, 0.0]], "currents'_directions": {"[10-1]": [1.0, 0.0, 0.0], "[1-21]": [0.0, -1.0, 0.0]}, "atoms_A": [["Si", 3.761, 2.132, 7.583], ["Co", 1.883, 1.047, 8.246], ["Si", 0.004, -0.038, 9.011], ["Si", 1.883, 1.039, 10.535], ["Co", 0.004, -0.045, 11.311], ["Si", 3.761, 2.125, 12.078], ["Si", 0.004, -0.061, 13.603], ["Co", 3.761, 2.107, 14.393], ["Si", 1.883, 1.025, 15.137], ["Si", 3.761, 2.123, 16.641], ["Co", 1.883, 1.0, 17.533], ["Si", 0.004, -0.09, 18.0], ["H", 1.883, 1.741, 18.943]]}, "run_times": ["r²SCAN relaxation of a bulk crystal, in VASP, 2 runs (3 atoms): 20 to 49 s each on 16 vCPUs (AMD EPYC).", "r²SCAN bands of a bulk crystal, in VASP (3 atoms): 301 s on 32 vCPUs (AMD EPYC).", "PBEsol relaxation of a bulk crystal, in VASP, 2 runs (3 atoms): 12 to 26 s each on 16 vCPUs (AMD EPYC).", "PBEsol bands of a bulk crystal, in VASP (3 atoms): 138 s on 32 vCPUs (AMD EPYC).", "RPBE relaxation of a bulk crystal, in VASP, 2 runs (3 atoms): 9 to 20 s each on 16 vCPUs (AMD EPYC).", "RPBE bands of a bulk crystal, in VASP (3 atoms): 169 s on 32 vCPUs (AMD EPYC).", "PBEsol relaxation of a film, in VASP, 9 runs (12 to 13 atoms): 72 to 1,604 s each on 16 vCPUs (AMD EPYC, Intel Xeon).", "r²SCAN relaxation of a film, in VASP, 2 runs (12 to 13 atoms): 763 to 1,126 s each on 16 vCPUs (AMD EPYC).", "r²SCAN single point of a film, in VASP, 5 runs (12 to 13 atoms): 166 to 836 s each on 16 vCPUs (AMD EPYC, Intel Xeon).", "r²SCAN bands of a film, in VASP, 2 runs (12 to 13 atoms): 2,251 to 7,982 s each on 16 vCPUs (AMD EPYC).", "r²SCAN single point of a bulk crystal, in VASP (3 atoms): 129 s on 16 vCPUs (AMD EPYC).", "PBEsol bands of a film, in VASP, 2 runs (12 to 13 atoms): 676 to 5,353 s each on 16 vCPUs (AMD EPYC).", "PBEsol single point of a bulk crystal, in VASP (3 atoms): 29 s on 16 vCPUs (AMD EPYC).", "RPBE bands of a film, in VASP, 2 runs (12 to 13 atoms): 751 to 3,868 s each on 16 vCPUs (AMD EPYC, Intel Xeon).", "RPBE single point of a bulk crystal, in VASP (3 atoms): 45 s on 16 vCPUs (AMD EPYC).", "r²SCAN relaxation of a molecule, in VASP, 2 runs (2 atoms): 26 to 31 s each on 16 vCPUs (AMD EPYC).", "r²SCAN single point of a molecule, in VASP (2 atoms): 12 s on 16 vCPUs (AMD EPYC).", "PBEsol single point of a film, in VASP (12 atoms): 59 s on 16 vCPUs (Intel Xeon).", "PBEsol relaxation of a molecule, in VASP, 2 runs (2 atoms): 6 to 11 s each on 16 vCPUs (AMD EPYC, Intel Xeon).", "PBEsol single point of a molecule, in VASP (2 atoms): 7 s on 16 vCPUs (AMD EPYC).", "RPBE single point of a film, in VASP (12 atoms): 93 s on 16 vCPUs (AMD EPYC).", "RPBE relaxation of a molecule, in VASP, 2 runs (2 atoms): 6 to 25 s each on 16 vCPUs (AMD EPYC).", "RPBE single point of a molecule, in VASP (2 atoms): 8 s on 16 vCPUs (AMD EPYC)."]}